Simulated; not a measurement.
{"formula": "Ni2RhPt5", "space_group": "Pbam", "property": "Bader charges", "method": {"name": "r²SCAN, with Bader's analysis of the density", "program": "our DFT code", "known_error": "In our tests on over 100 crystals, our DFT code's and VASP's mean charges of an element differed by 0.01 e in the median, and by about 0.3 e at most, in perchlorates, where our DFT code's match a calculation with all the electrons."}, "notes": ["A Bader charge is not an oxidation state: in a salt it's usually smaller, and in an alloy it also counts how the atoms share the space.", "Our own script averages the atoms' charges, and gives any maximum of the density on a bond between two like atoms of a non-metal or metalloid to those atoms.", "Electrons between the atoms, as in an electride, count as an atom's unless the density has a maximum there.", "The values leave out spin–orbit coupling.", "The remaining notes are on the crystal's structure and ground state.", "r²SCAN can give a metal moments that are too large, or that the real one lacks, and can choose the wrong order."], "caution": "The crystal's structure or ground state is in some doubt; see the notes after the results.", "structure": {"cell": {"a": 5.435, "b": 10.817, "c": 3.839}, "sites": [["Ni", "4g", 0.2495, 0.124, 0], ["Rh", "2b", 0, 0, 0.5], ["Pt", "2d", 0, 0.5, 0.5], ["Pt", "4g", 0.2477, 0.8773, 0], ["Pt", "4h", 0.002, 0.2478, 0.5]], "relaxed_in": "r²SCAN", "starting_structure": "a calculated one from the Alexandria database"}, "values": {"mean_charges_e": {"Ni": 0.51, "Rh": 0.13, "Pt": -0.23}, "mean_basin_volumes_Å3": {"Ni": 9.9, "Rh": 13.7, "Pt": 15.9}}, "ground_state": {"method": "r²SCAN", "program": "our DFT code", "energy_above_hull_meV_per_atom": 24, "magnetic_order": "ferromagnetic", "kind_of_order_is_decided_in_this_method": false}, "notes_on_the_results": {"notes": ["The remaining notes are on the crystal's structure and ground state.", "The magnetic order is undecided, since the lowest states are too close to rank with confidence."]}, "run_times": {"this_property": ["Our DFT code, r²SCAN single point with Bader charges (16 atoms, 420 k-points, spin-polarised): 3.2 min on 16 vCPUs (Intel Xeon)."]}}